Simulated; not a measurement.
{"formula": "Na2Li2B2O5", "space_group": "Cmcm", "property": "surface energy and band edges", "of": {"face": "(0 0 1)", "termination": "half a plane of Na, with Li at 0.92 Å beneath it as cut"}, "method": {"name": "r²SCAN on a slab, with HSE06 for the band edges that are marked so", "program": "dft", "known_error": "In our tests on ten faces, ionisation energies were on average 0.4 eV off in HSE06 and 0.8 in r²SCAN, and up to 1.1 and 1.7 too low (MgO), and seven faces' affinities 0.3 and 0.4 eV off on average, and up to 0.9 and 1.2; the surface energy is untested."}, "notes": ["The cut leaves half of one plane on each side, and a face that ends in a whole plane can have very different values.", "The cut breaks 24.5 Na–O (2.48 to 2.65 Å) and 12.2 Li–O (1.96 Å) bonds per nm², for the two new faces together.", "The slab is bare and stoichiometric. A learned potential (PET-OMat) chose its cut and starting positions, from which r²SCAN relaxed it, with its middle held. A reconstruction may have been missed.", "The remaining notes are on the crystal's structure and ground state.", "The gap in r²SCAN is typically 20 to 30% too narrow, by our tests."], "values": {"surface_energy_J_per_m2": 0.79, "ionisation_energy_eV": 4.18, "electron_affinity_eV": -0.94, "ionisation_energy_hse06_eV": 5.01, "electron_affinity_hse06_eV": -1.25, "tensile_surface_stress_averaged_over_directions_N_per_m": 0.4, "outer_atoms_move_out_from_slab_middle_A": {"Na": -0.22}}, "structure": {"cell": {"a": 3.275, "b": 9.978, "c": 13.365}, "sites": [["Na", "4a", 0, 0, 0], ["Na", "4c", 0, 0.1235, 0.25], ["Li", "8f", 0, 0.2899, 0.5688], ["B", "8f", 0, 0.4105, 0.1523], ["O", "4c", 0, 0.3552, 0.25], ["O", "8f", 0, 0.3179, 0.0764], ["O", "8f", 0, 0.4561, 0.6355]], "relaxed_in": "r²SCAN", "starting_structure": "a measured one from the Crystallography Open Database", "slab": {"atoms": 88, "thickness_A": 26.7, "surface_cell": {"a": 5.25, "b": 6.55, "gamma": 108.2}}}, "ground_state": {"method": "r²SCAN", "program": "dft", "energy_above_hull_meV_per_atom": 0, "magnetic_order": "none"}, "notes_on_the_results": {"notes": ["The slab's lowest empty level lies 1.3 eV below the crystal's conduction band. It isn't counted as a state of the face, since it is bound by under 0.7 eV, if at all, and so probably spreads into the vacuum.", "Another cut of this face gives 0.82 J/m²."]}, "run_times": {"this_property": ["The learned potential PET-OMat, first guess at the structure, which DFT may not use (22 atoms): 11 s on 4 vCPUs (Intel Xeon).", "The learned potential PET-OMat, screening and relaxations of candidate slabs, 5 runs: from 11 s (at most 128 atoms) to 9.4 min (at most 128 atoms, 12 faces) on 16 vCPUs, summing to 22 min.", "r²SCAN relaxation in a fixed cell, 8 runs (cell with vacuum): from 26 s (44 atoms, 12 k-points, 5 steps) to 1.9 min (132 atoms, 8 k-points, 6 steps) on 16 vCPUs (Intel Xeon), summing to 7.3 min.", "r²SCAN single point, 11 runs: from 8 s (88 atoms, 3 k-points, cell with vacuum) to 91 s (242 atoms, 6 k-points, cell with vacuum) on 16 vCPUs, summing to 6.2 min.", "r²SCAN single point, 4 runs: from 10 s to 39 s (both of those: 44 atoms, 6 k-points, cell with vacuum) on 4 vCPUs, summing to 1.8 min.", "r²SCAN single point with band energies, 4 runs (cell with vacuum): from 62 s (88 atoms, 16 k-points, bands at 29 k-points) to 2.6 min (132 atoms, 8 k-points, bands at 18 k-points) on 16 vCPUs (Intel Xeon), summing to 7.9 min.", "r²SCAN single point with band energies, 2 runs (22 atoms, bands at 1 k-point): 13 s (24 k-points) and 18 s (54 k-points) on 4 vCPUs (Intel Xeon).", "HSE06 single point with band energies (22 atoms, 24 k-points, bands at 1 k-point): 10 s on 16 vCPUs (Intel Xeon).", "HSE06 single point, 4 runs (cell with vacuum): from 26 s (44 atoms, 6 k-points) to 1.7 min (88 atoms, 3 k-points) on 16 vCPUs, summing to 4.1 min.", "Together these used 13 vCPU-hours.", "These runs were for 4 cuts of its faces together."]}}